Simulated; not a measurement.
{"formula": "TlAgPu2Br8", "space_group": "P2/m", "property": "magnetic ground state among collinear orders", "method": {"name": "r²SCAN+rVV10", "program": "dft", "known_error": "On compounds of Ce, Yb and the actinides in our tests, it told rightly whether a magnet has a net moment or is an antiferromagnet in 29 of 41, and gave moments to 30 of 43 that have no magnetic order."}, "notes": ["The moments are spins alone, and a site's is that within a sphere whose radius is about 0.4 of its atom's shortest bond.", "The values with spin–orbit coupling rest on a further run, with no atom moved and the spins started along c. All the others leave it out. A small change in an actinide's spin doesn't show that the coupling matters little.", "A partly filled 5f shell has several states in r²SCAN, and a calculation can end in one that is up to 0.1 eV per atom above the lowest, with another gap and another ranking of the magnetic orders.", "The moments on plutonium are the spins alone, without the orbital moment, which opposes the spin and is usually as large or larger. The real moments on plutonium, and their order, may be quite different, or they may vanish. With five 5f electrons plutonium's real moment is about 1 μB at most, and with six it is zero, so a larger spin here doesn't mean a larger real moment.", "r²SCAN puts the filled 5f levels of plutonium too high and the empty ones too low, so the real gap may be much wider than r²SCAN's, as it was by 1.5 to 2 eV in our tests of three dioxides.", "With spin–orbit coupling a gap in r²SCAN+rVV10 is usually too narrow, so it needn't be nearer the real one than the gap without."], "caution": "Some of these results are doubtful; see the notes after them.", "values": {"magnetic_order": "antiferromagnetic", "kind_of_order_is_decided_in_this_method": true, "net_moment_μB_per_formula_unit": 0.0, "site_moments_μB": {"Pu": [4.79, -4.79]}, "with_spin_orbit": {"sizes_of_spin_moments_μB": {"Pu": 4.62}}, "without_it_on_the_same_k_points": {"sizes_of_spin_moments_μB": {"Pu": 4.79}}, "list_of_orders": [{"order": "the ground state's order (spins opposed in all of the Pu–Pu pairs at 4.31 Å, all at 4.60 Å, all at 6.73 Å and none at 6.90 Å)", "energy_meV_per_magnetic_atom": -0.7}, {"order": "spins opposed in all of the Pu–Pu pairs at 4.31 Å, all at 4.60 Å, none at 6.73 Å and all at 6.90 Å", "energy_meV_per_magnetic_atom": -0.5}, {"order": "spins opposed in all of the Pu–Pu pairs at 4.31 Å, all at 4.60 Å, none at 6.73 Å and none at 6.90 Å", "energy_meV_per_magnetic_atom": -0.5}, {"order": "spins opposed in none of the Pu–Pu pairs at 4.31 Å, all at 4.60 Å, all at 6.73 Å and none at 6.90 Å", "energy_meV_per_magnetic_atom": -0.4}, {"order": "parallel spins", "energy_meV_per_magnetic_atom": 0}]}, "structure": {"cell": {"a": 6.727, "b": 8.904, "c": 6.9, "beta": 93.57}, "sites": [["Tl", "1a", 0, 0, 0], ["Ag", "1b", 0, 0.5, 0], ["Pu", "2l", 0.5, 0.2581, 0.5], ["Br", "2m", 0.2673, 0, 0.6211], ["Br", "2n", 0.2586, 0.5, 0.6448], ["Br", "4o", 0.26, 0.2788, 0.1513]], "relaxed_in": "r²SCAN+rVV10", "starting_structure": "a calculated one from the Alexandria database"}, "ground_state": {"method": "r²SCAN+rVV10", "program": "dft", "energy_above_hull_meV_per_atom": 81}, "notes_on_the_results": {"notes": ["By their coarse meshes of k-points, the list's energies can be several meV off.", "The lowest orders that were compared lie within 1 meV per magnetic atom of each other, so in this method the crystal would order only below about 10 K, if at all, unless other pairs of spins couple more strongly.", "Spins are opposed in all of the Pu–Pu pairs at 4.31 Å and in all at 4.60 Å. The spins form alternating (120) layers, 3.7 Å apart.", "This is the lowest state found from 16 collinear starts. The list's distances and energies, per Pu, are from rougher runs with fewer k-points, on the structure relaxed from parallel spins. With the full k-points, and relaxed only where that promised a gain, this state lies 0.6 meV per Pu below parallel spins. Relaxing this order promised next to no gain, so its structure is the one to which the parallel start relaxed. The list leaves out further states, from −0.3 up."]}}